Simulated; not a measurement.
{"formula": "Bi2Se3", "space_group": "R-3m", "property": "point defect", "of": {"defect": "F on Se's site", "site": ["Se", "6c", 0, 0, 0.2145]}, "method": {"name": "HSE06 supercell at one k-point, with the atoms relaxed from where r²SCAN+rVV10 left them after a search in PBEsol, and corrected for its size, with r²SCAN+rVV10's changes of energy in a larger supercell of 95 atoms", "program": "VASP 6.6.1, with our DFT code for the band gap and the permittivities, and pydefect 0.10.1 for the correction", "known_error": "Twenty donors' levels were 0.13 eV from measured ones on average, but the eight deeper than 0.1 eV were 0.3 off and the worst 1.2; those tests had no larger supercell and no relaxation in the hybrid."}, "notes": ["A DX centre isn't ruled out, since the search has missed that deep state of charge −1 in other such donors. Only the nearest neighbours are listed, so longer bonds may be left out. An element's sites are numbered in the order in which the structure lists them.", "A shallow level's depth isn't the hybrid's own, since the model takes its mass and permittivity from the study in r²SCAN.", "The remaining notes are on the crystal's structure and ground state.", "Without spin–orbit coupling, the gap in r²SCAN+rVV10 of a compound of Pb, Bi or Po can be far wider than the real one, as it is in PbTe and Bi₂Te₃.", "With spin–orbit coupling a gap in r²SCAN+rVV10 is usually too narrow, so it needn't be nearer the real one than the gap without."], "caution": "Some of these results are doubtful; see the notes after them.", "values": {"host_band_gap_eV": 0.79, "stable_charges": [1, 0], "further_charges_may_be_stable": true, "transition_levels": [{"charges": "+1/0", "above_valence_band_eV": 0.79, "below_conduction_band_eV": 0.0, "kind": "shallow donor"}]}, "structure": {"cell": {"a": 4.144, "c": 29.345}, "sites": [["Bi", "6c", 0, 0, 0.3992], ["Se", "3a", 0, 0, 0], ["Se", "6c", 0, 0, 0.2145]], "relaxed_in": "r²SCAN+rVV10", "starting_structure": "a measured one from the Crystallography Open Database"}, "ground_state": {"method": "r²SCAN+rVV10", "program": "our DFT code", "energy_above_hull_meV_per_atom": 0, "magnetic_order": "none"}, "notes_on_the_results": {"notes": ["Charges from +1 to −1 were calculated, in a supercell of 50 atoms whose images lie 11.0 Å apart. There, at one mean-value k-point, away from Γ, VASP relaxed 22 defect structures with PBEsol, and then, with r²SCAN+rVV10, the best at each charge that the defect held. A relaxation stops, often at its first step in the second functional, once it is predicted to gain under 4 meV more in the first or 8 meV in the second, and that gain is counted. One that runs out of steps may have up to 50 meV left. The size correction (after Kumagai and Oba) uses a static permittivity of 14 to 81 by axis. Each of two sites of Se had its own search through the charges. The numbers here are for the site Se2, on which the defect costs least in r²SCAN+rVV10, to within 0.05 eV, at a charge of +1.", "VASP then relaxed the perfect cell and three of the defect's structures in HSE06, on the same lattice but without dispersion forces. The perfect cell's atoms moved by up to 0.05 Å, which gained 0.07 eV, and the defect's structures were given the same moves beforehand. The valence-band top is the perfect cell's highest level, moved by r²SCAN's step from its k-point to the true top. The gap of 0.79 eV is HSE06's by our DFT code on r²SCAN's structure, less the 0.03 eV by which relaxing narrowed it at the cell's k-point. Spin–orbit coupling is left out, and may narrow that gap by up to about 1 eV.", "With r²SCAN+rVV10, VASP also relaxed the states that are stable or nearly so in a larger supercell, of 95 atoms whose images lie 14.3 Å apart, and corrected them likewise. That changed their energies by +0.06 eV at +1. HSE06 wasn't run in that cell, and its energies at those charges are given the same changes.", "As the Fermi level rises through the gap, the defect's charge goes from +1 to 0. (+1/0) is shallow: no deeper state of its electron was found, and a hydrogen-like model with a calculated band mass of 0.17 free-electron masses binds it by under 0.01 eV. No negative state was found to be stable in the gap (though the crossing (+1/−1) lies only 0.44 eV inside the conduction band).", "Counting from the valence-band top, the study from r²SCAN+rVV10's energies, in HSE06's gap of 0.82 eV on r²SCAN's structure, has (+1/0) shallow, under 0.01 eV from the conduction-band bottom by a hydrogen-like model.", "At a charge of +1, it has 3 Bi at 2.50 to 2.56 Å, where Se had 3 Bi at 2.84 Å, and lies 0.9 Å off the site.", "In HSE06 some of the charge is in a band at a charge of 0, so that state is left out.", "The defect's own relaxation in HSE06 gained 0.01 eV at +1 and 0.01 eV at −1.", "The levels on the other site are only for information, and are from r²SCAN+rVV10's energies in the first supercell, counted from HSE06's valence-band top. On Se1 it costs 0.12 eV more in mid-gap, and has (+1/0) shallow, under 0.01 eV from the conduction-band bottom by a hydrogen-like model.", "These further numbers aren't settled. A state at a charge of 0 isn't counted, since some of the charge is in a band. If it is counted, then by HSE06's own states, at +1, 0 and −1, (+1/0) lies 0.38 eV inside the conduction band. The energy of so spread an electron depends on the cell. At its one k-point, the perfect crystal's lowest empty level lies 0.61 eV above the conduction-band bottom, and the electron gains up to 0.09 eV by exchange with itself."]}, "run_times": {"this_property": ["Our DFT code, r²SCAN single point, 2 runs (5 atoms): 5 s (100 k-points) and 8 s (338 k-points) on 4 vCPUs (AMD EPYC).", "Our DFT code, r²SCAN single point with band energies, 3 runs (5 atoms): from 4 s (121 k-points, bands at 4 k-points) to 13 s (200 k-points, bands at 104 k-points) on 4 vCPUs (AMD EPYC), summing to 25 s.", "Our DFT code, HSE06 single point with band energies (5 atoms, 121 k-points, bands at 4 k-points): 66 s on 16 vCPUs (AMD EPYC).", "Our DFT code, r²SCAN DFPT Γ-point phonons, permittivity and Born charges with their ground state (5 atoms, 338 k-points, further k-points of its own for the field's response): 59 s on 16 vCPUs (AMD EPYC).", "pydefect, finite-size charge corrections, 22 runs: 2 to 4 s each on 4 vCPUs, summing to 49 s.", "Its runs, timed or not, include those on the perfect crystal, and the semilocal search for the defect's structures."]}}